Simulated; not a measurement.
{"formula": "ZrSb", "space_group": "P6_3/mmc", "property": "Mössbauer parameters", "of": {"nucleus": "121Sb"}, "method": {"name": "r²SCAN+rVV10", "program": "dft", "known_error": "In our tests its isomer shifts missed 16 measured ones by 0.5 mm/s on average, and its quadrupole couplings missed 83 measured ones of various elements, three of them Sb's, by 10% in the median."}, "notes": ["The parameters are for atoms at rest. Velocities are for the γ ray of 37.13 keV. The coupling is eQVzz, for the ground level's tabulated quadrupole moment Q of −543 mb (Stone, IAEA, INDC(NDS)-0833, 2021).", "The isomer shift is against InSb, from the density at the nucleus by a straight line that is fitted to the measured shifts of 16 sites. In our tests that line put InSb itself at +0.47 mm/s, and not at zero. How well it ranks similar crystals hasn't been tested.", "Spin–orbit coupling is left out, which can move the gradients at and beside Sb. In our tests it moved some heavy elements' by next to nothing, and Bi's in Bi₂Se₃ by over half."], "structure": {"cell": {"a": 4.148, "c": 6.785}, "sites": [["Zr", "2a", 0, 0, 0], ["Sb", "2c", "1/3", "2/3", 0.25]], "relaxed_in": "r²SCAN+rVV10", "starting_structure": "a calculated one from the Alexandria database"}, "values": {"sites": {"Sb": {"isomer_shift_mm_per_s": 1.63, "quadrupole_coupling_mm_per_s": -1.25, "Vzz_1e21_V_per_m2": 2.84, "asymmetry": 0, "Vzz_axis": "along c"}}}, "ground_state": {"method": "r²SCAN+rVV10", "program": "dft", "energy_above_hull_meV_per_atom": 33, "magnetic_order": "none"}, "notes_on_the_results": {"notes": ["By Löwdin's projections, Sb's valence shell holds 1.54 s and 3.81 p electrons, of which the p orbital along the axis of Vzz holds 1.28 electrons, and the two across it 1.27 each on average. These counts move charge from anions to cations, so they compare only between sites with like neighbours, and to about 0.03 electron. In our tests an imbalance of under 0.2 electron followed the gradient poorly. In a few test crystals an s electron was worth about −19 mm/s of shift, and a p electron +1.", "The remaining notes are on the crystal's structure and ground state.", "The crystal lies 33 meV per atom above another structure of this formula, one from the Materials Project in space group Cmcm."]}, "run_times": {"this_property": ["r²SCAN+rVV10 single point with electric field gradients (4 atoms, 12,393 k-points): 13 s on 16 vCPUs (Intel Xeon).", "r²SCAN+rVV10 single point with electric field gradients (4 atoms, 4,800 k-points): 29 s on 4 vCPUs (Intel Xeon).", "r²SCAN+rVV10 single point (4 atoms, 2,560 k-points): 21 s on 4 vCPUs (Intel Xeon).", "Together these used 6.8 vCPU-minutes."]}}